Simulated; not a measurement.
{"formula": "WRu3", "space_group": "Pmm2", "property": "Mössbauer parameters", "of": {"nucleus": "99Ru"}, "method": {"name": "r²SCAN", "program": "dft", "known_error": "In our tests its isomer shifts missed 11 measured ones by 0.06 mm/s on average, of a range of 1.9."}, "notes": ["The parameters are for atoms at rest. Velocities are for the γ ray of 89.4 keV. The coupling is eQVzz, for the excited level's tabulated quadrupole moment Q of +231 mb (Stone, IAEA, INDC(NDS)-0833, 2021). A site's number counts its element's sites in the structure's order.", "The isomer shift is against Ru metal, from the density at the nucleus by a straight line that is fitted to the measured shifts of 11 sites. Four of those are complex ions, which we calculated in salts of our own choice. We haven't compared this nucleus's calculated couplings with measured ones.", "Spin–orbit coupling is left out, which can move the gradients at and beside W. In our tests it moved some heavy elements' by next to nothing, and Bi's in Bi₂Se₃ by over half.", "Where the asymmetry is near 1, the signs and Vzz's axis say little."], "caution": "The crystal's structure or ground state is in some doubt; see the notes after the results.", "structure": {"cell": {"a": 2.76, "b": 4.34, "c": 4.704}, "sites": [["W", "1a", 0, 0, 0], ["Ru", "1b", 0, 0.5, 0.3389], ["Ru", "1c", 0.5, 0, 0.4891], ["Ru", "1d", 0.5, 0.5, 0.8341]], "relaxed_in": "r²SCAN", "starting_structure": "a calculated one from the Alexandria database"}, "values": {"sites": {"Ru1": {"isomer_shift_mm_per_s": 0.01, "quadrupole_coupling_mm_per_s": 0.31, "Vzz_1e21_V_per_m2": 4.05, "asymmetry": 0.9, "Vzz_axis": "along a (towards a neighbouring Ru)"}, "Ru2": {"isomer_shift_mm_per_s": 0.04, "quadrupole_coupling_mm_per_s": -0.1, "Vzz_1e21_V_per_m2": -1.29, "asymmetry": 0.64, "Vzz_axis": "along c"}, "Ru3": {"isomer_shift_mm_per_s": 0.02, "quadrupole_coupling_mm_per_s": -0.41, "Vzz_1e21_V_per_m2": -5.33, "asymmetry": 0.57, "Vzz_axis": "along b"}}, "mean_isomer_shift_mm_per_s": 0.02}, "ground_state": {"method": "r²SCAN", "program": "dft", "energy_above_hull_meV_per_atom": 40, "magnetic_order": "none"}, "notes_on_the_results": {"notes": ["By Löwdin's projections, Ru1's d orbitals hold 7.20 electrons, and dxy + dx²−y² − (dxz + dyz)/2 − dz² is +0.09, with z along the axis of Vzz; Ru2's d orbitals hold 7.24 electrons, and dxy + dx²−y² − (dxz + dyz)/2 − dz² is −0.09, with z along the axis of Vzz; Ru3's d orbitals hold 7.25 electrons, and dxy + dx²−y² − (dxz + dyz)/2 − dz² is −0.10, with z along the axis of Vzz. These counts move charge from anions to cations, so they compare only between sites with like neighbours, and to about 0.03 electron. A positive imbalance makes Vzz more positive, but uneven p orbitals, which aren't counted, often outweigh it.", "The remaining notes are on the crystal's structure and ground state.", "The crystal lies 40 meV per atom above another structure of this formula, one from the Materials Project in space group P6_3/mmc."]}, "run_times": {"this_property": ["r²SCAN single point with electric field gradients, 2 runs (4 atoms): 19 s (6,916 k-points) and 45 s (17,748 k-points) on 16 vCPUs (AMD EPYC).", "r²SCAN single point (4 atoms, 3,740 k-points): 50 s on 4 vCPUs (AMD EPYC).", "Together these used 20 vCPU-minutes."]}}